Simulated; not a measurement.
{"formula": "Y2Bi2O7", "space_group": "Fd-3m", "property": "optical response and colour of a metal", "method": {"name": "r²SCAN", "program": "dft", "known_error": "In our tests on 21 metals, its reflectance near 633 nm missed the measured one by 4 percentage points in the median, but by 19 to 28 in copper, TiN and AuAl₂, and in an earlier test by 38 in VN."}, "notes": ["The spectrum is that of independent particles, without local fields or spin–orbit coupling. The free electrons' damping isn't calculated, but taken as 0.1 eV. The transitions between bands are smeared by 0.1 eV, and their lifetimes, which would smooth peaks and dips, are left out.", "A reflectance is a flat surface's at normal incidence, and the colour is that of its mirror reflection in daylight. They and ε are means over polarisations. The film is free-standing and has that mean ε, and the sunlight is AM1.5G. The sphere is far smaller than the wavelength, and a value for a range is a mean over photon energy. The dip is the lowest clear local minimum from 390 to 750 nm, and its place is only rough.", "These are the figures of the magnetic order that is given, and can change much with that order. The plasma energy and colour can be far off if the moments are false.", "The lowest plasmon is taken as the first energy at which ε₁ rises through zero with an ε₂ under 2, or under 5 if that zero is sharp. The strongest peak of energy loss can lie far higher.", "The remaining notes are on the crystal's structure and ground state.", "Without a U, r²SCAN can turn an insulating oxide or halide with moments into a metal.", "r²SCAN can give a metal moments that are too large, or that the real one lacks, and can choose the wrong order."], "caution": "The crystal's structure or ground state is in some doubt; see the notes after the results.", "structure": {"origin_choice": 2, "cell": {"a": 10.821}, "sites": [["Y", "16c", 0, 0, 0], ["Bi", "16d", 0.5, 0.5, 0.5], ["O", "8a", 0.125, 0.125, 0.125], ["O", "48f", 0.3984, 0.125, 0.125]], "relaxed_in": "r²SCAN", "starting_structure": "a calculated one from the Materials Project"}, "values": {"unscreened_plasma_energy_of_free_electrons_eV": 1.31, "lowest_plasmon_eV": 0.78, "interband_onset_eV": null, "width_of_clear_window_above_plasmon_eV": 1.36, "reflectance_percent": {"450 nm": 17, "550 nm": 23, "633 nm": 18, "650 nm": 18}, "permittivity_at_633_nm": {"ε1": 6.2, "ε2": 0.41}, "dip_in_reflectance": {"wavelength_nm": 440, "reflectance_percent": 16}, "interband_ε2": {"0.5 eV": 1.4, "0.75 eV": 0.05, "1 eV": 0.01, "1.25 eV": 0.01, "1.5 eV": 0.0, "2 eV": 0.46, "3 eV": 1.1, "5 eV": 5.5}, "colour_CIELAB": {"L*": 53, "a*": -6, "b*": 8, "C*": 10}, "sunlight_absorbed_by_an_opaque_piece_percent": 81, "daylight_through_a_10_nm_film_percent": 77, "absorption_of_a_small_sphere_in_water_um2_per_um3": {"400 to 700 nm": 4.6, "700 to 1350 nm": 0.28}, "mean_interband_ε2_from_800_to_2500_nm": 0.11}, "ground_state": {"method": "r²SCAN", "program": "dft", "energy_above_hull_meV_per_atom": 146, "magnetic_order": "ferromagnetic", "kind_of_order_is_decided_in_this_method": false}, "notes_on_the_results": {"notes": ["With the transitions between bands, the lowest plasmon lies at 0.78 eV, where the mean ε₁ rises through zero and ε₂, with the free electrons' part, is 0.39.", "Up to 8 eV, the mean ε₂ of the transitions between bands has 6 peaks, of which the lowest in energy and the most prominent are 3.4 at 2.4 eV, 5.5 at 5.0 eV, 5.6 at 6.6 eV and 7.8 at 7.7 eV. It is already over 1 at 0.3 eV, the lowest energy that is looked at, so no onset is given. But it falls under 1 higher up. Counting only energies below 5 eV, it stays there longest from 0.52 eV, and that stretch ends at 2.14 eV. It stays under 1 from the plasmon up to 2.14 eV, which is a clear window of 1.36 eV.", "Between 0.5 and 5 eV, a small sphere of it in water absorbs with its most prominent peak at 0.63 eV, where its cross-section for each volume is 75 μm² per μm³ and ε is −3.5 + 0.89i. The sphere's plasmon needs ε₁ near −3.5 and a small ε₂.", "The remaining notes are on the crystal's structure and ground state.", "Another structure of this formula, one from the Materials Project in space group P2_1, lies 31 meV per atom below the crystal.", "The magnetic order is undecided, since the lowest states are too close to rank with confidence.", "By the formula's charges, its Bi has a partly filled s shell, so in the real crystal those ions may split into two valences, and have no moments. In our tests the lowest forms of BaBiO₃, SrBiO₃ and BiO₂ had two Bi sites and no moments."]}, "run_times": {"this_property": ["r²SCAN single point with independent-particle optics (22 atoms, 7×7×7 k-mesh, 213 bands, k·p interpolation between the k-points, spin-polarised): 53 s on 16 vCPUs (Intel Xeon)."]}}